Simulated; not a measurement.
{"material": "amorphous SiO₂/largely crystalline HfO₂ with an oxide layer of 75% Y and 25% Ge", "family": "dipole layers between amorphous silica and largely crystalline hafnia", "design": {"dopant": "Y", "codopant": "Ge", "share": 25}, "added_cations_1e14_per_cm2": {"Ge": 1.81, "Y": 5.44}, "method": "Learned potentials made this structure. NEP89 quenched the two films, and PET-MAD relaxed them, and then, with every mass set to 25 u, melted the middle of the stack at 5000 K, held it at 3200 K for 4.5 ps, cooled it to 1400 K in 9 ps and then to 100 K, and relaxed it. r²SCAN at 500 eV (PAW, Γ point, dipole correction) then relaxed it for up to 12 steps, towards 0.12 eV/Å. Atoms tagged 0 stayed where the potentials put them, and those tagged 2 moved as one body. The undoped stacks' and crystalline oxides' values were calculated beforehand in the DFT code, with the same PAW files. A threshold shift is the vacuum step of a blank, which is the same stack with a layer of HfO₂, less this stack's.", "check_against_measurements": "This method missed its check: for six elements, differences between mean shifts were 0.32 V off, where 0.25 was allowed and predicting no change gives 0.44. That supports a large change's direction, and not its size. The other quantities are unchecked. No measured shift was compared for Ge. Measured with Y alone, in other stacks: −0.14 V for 0.1 nm of its oxide, and −0.22 V for 0.7 nm (Zheng et al., IEEE Transactions on Electron Devices, 2022).", "limits": "There is no silicon channel, gate metal or fixed charge, and the layer was put at the interface by hand. The potentials have no explicit long-range electrostatics. PET-MAD's energies favour large dipoles more than r²SCAN's do, so it probably exaggerates differences between layers. The slab's free faces can set its gap. The melt's height is fixed by an assumed volume for each oxide, which the added thickness mostly repeats.", "note": "This is one small glass. Its step scatters from glass to glass by 0.6 to 1.2 V, depending on the layer, so only the mean of many is a prediction. A state's shares are as the DFT code divides it among the atoms, and another division would give other shares.", "zero_of_the_shifts": "The blank only adds HfO₂ to HfO₂, which should shift nothing, yet its vacuum step lies 0.26 ± 0.05 V from that of the stack with no layer, for an unknown cause. So the zero of these shifts is unsure by about that much, and those from the blank were mostly more negative than the measured ones.", "threshold_shift_of_all_cells_V": {"mean": -0.322, "standard_error": 0.075, "cells": 128, "mean_from_the_stack_with_no_layer": -0.057}, "r2SCAN": {"vacuum_step_hafnia_less_silica_eV": -0.577, "slab_gap_eV": 4.484, "highest_filled_state_shares": {"O": 0.95, "Si": 0.01, "Hf": 0.03, "Y": 0.02, "Ge": 0.0}, "lowest_empty_state_shares": {"O": 0.4, "Si": 0.0, "Hf": 0.59, "Y": 0.01, "Ge": 0.0}, "threshold_shift_V": -0.841, "largest_force_left_eV_per_angstrom": 0.117, "dopants": {"Ge": {"effective_coordination_number": 4.37, "oxygen_bond_angstrom": 1.798, "share_of_its_oxygens_on_Si": 0.38, "share_of_its_oxygens_on_Hf": 0.5}, "Y": {"effective_coordination_number": 5.94, "oxygen_bond_angstrom": 2.303, "share_of_its_oxygens_on_Si": 0.36, "share_of_its_oxygens_on_Hf": 0.61}}, "Si_O_Si_bridges": 43, "oxygens_on_one_Si": 10, "O_O_bonds": 0}, "structure_from_the_learned_potentials": {"cell_angstrom": [10.5, 10.5, 29.0], "elements": "O O O O O O Si O O O O O Si Si O O Si O O Si O O Si Si O O O Si O Si Si O O O O O Si O O O Si O O Si Si Si O Si Si Si Si Si O O Si Si O O O O O Si O O Si O O O O O O O Hf O Hf Hf O Hf Hf Hf O Hf O O O O O O O Hf Hf O Hf Hf O O O O Hf O O O Hf O O O O Hf O O O O O Hf O O O Hf Hf Hf O Hf O O O Hf Hf O O O O O O O O O O Hf Hf O O O Hf O Y O Y Ge O O O Y O O O Y O O O O O Y O Y Ge", "tags": "110111010000111101000011111101010110011010100010111110011111100110000001211121212222122121212111212211212112111221112111122221221122122221211122111111111111111111111", "positions_angstrom": [[8.845, 3.376, 11.741], [10.489, 0.24, 13.585], [5.738, 10.232, 6.245], [2.612, 7.876, 11.294], [1.454, 4.871, 12.961], [4.077, 0.816, 10.862], [6.43, 6.566, 7.473], [2.61, 6.769, 14.356], [1.25, 0.537, 7.358], [0.655, 1.933, 5.238], [3.642, 8.702, 6.683], [6.142, 5.999, 8.995], [3.531, 1.523, 12.24], [3.553, 6.818, 10.491], [10.076, 1.304, 9.01], [1.706, 1.51, 15.287], [0.728, 7.141, 7.874], [2.254, 1.877, 9.366], [9.621, 7.134, 5.328], [8.644, 1.46, 8.212], [10.139, 5.967, 7.632], [3.02, 0.403, 5.565], [2.815, 4.442, 12.156], [9.742, 10.072, 12.286], [3.762, 6.978, 18.227], [8.854, 0.686, 11.525], [7.418, 7.525, 11.035], [1.422, 5.568, 14.437], [0.461, 9.756, 5.132], [2.697, 8.09, 15.404], [0.999, 1.764, 8.395], [2.958, 5.324, 10.75], [2.16, 6.698, 7.222], [0.913, 7.505, 9.446], [6.598, 2.137, 11.876], [4.944, 6.432, 6.759], [1.363, 0.512, 5.742], [7.842, 2.18, 9.483], [8.2, 9.206, 15.587], [7.773, 0.113, 7.986], [3.234, 0.575, 9.495], [8.379, 9.39, 5.816], [4.54, 1.851, 13.481], [7.14, 9.61, 6.873], [4.124, 10.233, 6.623], [3.674, 7.267, 7.394], [8.916, 8.771, 12.81], [10.28, 2.947, 6.223], [7.961, 7.49, 12.606], [6.404, 6.358, 10.546], [1.473, 8.679, 10.433], [8.035, 2.053, 11.122], [8.698, 6.005, 12.692], [0.056, 8.493, 7.279], [9.87, 8.713, 5.826], [1.516, 0.317, 14.184], [1.758, 9.337, 14.852], [0.354, 9.41, 11.299], [2.742, 2.868, 11.814], [6.86, 4.959, 11.166], [6.994, 4.176, 13.595], [9.252, 5.818, 6.275], [8.962, 2.128, 6.761], [4.991, 6.817, 11.281], [7.957, 4.609, 12.311], [9.746, 4.379, 5.632], [3.961, 7.389, 8.989], [6.796, 8.162, 7.536], [7.65, 5.815, 6.681], [4.055, 0.388, 8.116], [0.745, 3.134, 7.538], [2.285, 9.779, 9.599], [5.284, 6.682, 22.337], [8.725, 4.243, 19.877], [5.371, 0.354, 18.401], [8.731, 5.748, 18.409], [5.283, 2.798, 23.811], [7.073, 8.352, 19.809], [3.533, 4.094, 23.441], [1.834, 0.369, 18.601], [1.784, 2.798, 23.813], [7.035, 9.345, 23.438], [0.034, 0.315, 22.052], [7.033, 2.844, 21.856], [7.182, 9.648, 18.205], [5.286, 8.05, 23.808], [5.283, 10.49, 23.863], [8.314, 6.334, 16.379], [3.532, 2.843, 21.856], [5.26, 5.687, 18.471], [3.534, 9.344, 23.438], [8.861, 9.472, 20.034], [7.031, 4.094, 23.44], [0.051, 3.214, 19.727], [5.327, 9.452, 19.912], [1.831, 4.187, 19.722], [3.534, 0.316, 22.049], [0.201, 1.805, 18.259], [8.782, 6.68, 22.338], [0.037, 8.095, 21.852], [1.79, 9.488, 20.035], [8.858, 1.732, 20.188], [0.034, 9.342, 23.44], [3.479, 1.781, 17.942], [3.535, 5.567, 22.051], [10.275, 7.079, 18.133], [8.856, 3.702, 15.405], [1.783, 6.68, 22.336], [3.533, 9.777, 18.198], [10.351, 4.431, 17.947], [7.036, 1.668, 18.374], [8.784, 8.049, 23.809], [8.783, 10.491, 23.868], [7.022, 3.087, 19.737], [1.804, 7.622, 16.649], [5.289, 4.223, 19.892], [0.035, 2.842, 21.858], [8.839, 0.464, 18.579], [0.068, 8.331, 19.745], [3.544, 3.067, 19.624], [0.096, 9.755, 18.114], [5.285, 1.431, 22.338], [3.535, 8.093, 21.854], [1.783, 5.24, 23.864], [5.283, 5.24, 23.865], [7.21, 4.59, 15.808], [1.784, 1.43, 22.34], [8.785, 2.8, 23.813], [7.021, 4.427, 17.901], [5.174, 1.674, 20.11], [8.78, 5.24, 23.867], [7.032, 5.566, 22.051], [1.76, 6.983, 20.087], [7.037, 8.095, 21.853], [1.783, 8.049, 23.807], [7.036, 0.318, 22.05], [1.785, 10.49, 23.866], [3.557, 8.301, 19.731], [0.033, 4.094, 23.442], [1.828, 4.454, 15.619], [5.283, 6.908, 20.24], [8.744, 6.921, 20.164], [8.786, 1.432, 22.341], [0.031, 5.566, 22.053], [4.824, 6.511, 13.875], [7.379, 1.147, 14.141], [10.464, 2.818, 16.238], [6.242, 2.416, 13.659], [5.76, 3.06, 15.4], [1.903, 1.665, 20.173], [3.747, 4.342, 17.811], [3.632, 2.984, 15.951], [2.492, 0.469, 12.904], [8.884, 1.078, 16.568], [5.59, 5.953, 15.92], [6.445, 8.069, 16.219], [6.773, 7.497, 13.705], [4.286, 8.315, 15.327], [4.038, 4.676, 13.171], [6.858, 7.036, 18.273], [0.103, 6.356, 14.787], [10.041, 7.924, 16.064], [5.886, 0.102, 16.329], [1.823, 5.793, 18.049], [7.538, 0.368, 15.685]]}, "structure_after_r2SCAN": {"cell_angstrom": [10.5, 10.5, 29.0], "elements": "O O O O O O Si O O O O O Si Si O O Si O O Si O O Si Si O O O Si O Si Si O O O O O Si O O O Si O O Si Si Si O Si Si Si Si Si O O Si Si O O O O O Si O O Si O O O O O O O Hf O Hf Hf O Hf Hf Hf O Hf O O O O O O O Hf Hf O Hf Hf O O O O Hf O O O Hf O O O O Hf O O O O O Hf O O O Hf Hf Hf O Hf O O O Hf Hf O O O O O O O O O O Hf Hf O O O Hf O Y O Y Ge O O O Y O O O Y O O O O O Y O Y Ge", "tags": "110111010000111101000011111101010110011010100010111110011111100110000001211121212222122121212111212211212112111221112111122221221122122221211122111111111111111111111", "positions_angstrom": [[8.964, 3.352, 11.639], [10.631, 0.208, 13.49], [5.738, 10.232, 6.245], [2.638, 7.77, 11.279], [1.597, 4.766, 12.775], [4.219, 0.748, 10.769], [6.43, 6.566, 7.473], [2.829, 6.648, 14.126], [1.25, 0.537, 7.358], [0.655, 1.933, 5.238], [3.642, 8.702, 6.683], [6.142, 5.999, 8.995], [3.687, 1.419, 12.158], [3.631, 6.764, 10.477], [10.078, 1.298, 8.996], [1.948, 1.364, 15.128], [0.728, 7.141, 7.874], [2.239, 1.807, 9.388], [9.621, 7.134, 5.328], [8.644, 1.46, 8.212], [10.139, 5.967, 7.632], [3.02, 0.403, 5.565], [2.977, 4.324, 12.034], [9.84, 10.08, 12.195], [4.051, 6.819, 17.938], [8.953, 0.683, 11.423], [7.508, 7.522, 10.938], [1.612, 5.481, 14.237], [0.461, 9.756, 5.132], [2.924, 7.968, 15.174], [0.999, 1.764, 8.395], [3.131, 5.227, 10.646], [2.16, 6.698, 7.222], [0.91, 7.468, 9.443], [6.682, 2.141, 11.779], [4.944, 6.432, 6.759], [1.363, 0.512, 5.742], [7.857, 2.221, 9.434], [8.459, 9.09, 15.347], [7.773, 0.113, 7.986], [3.254, 0.527, 9.49], [8.379, 9.39, 5.816], [4.682, 1.732, 13.411], [7.14, 9.61, 6.873], [4.124, 10.233, 6.623], [3.674, 7.267, 7.394], [9.019, 8.772, 12.677], [10.28, 2.947, 6.223], [8.118, 7.462, 12.482], [6.476, 6.352, 10.519], [1.543, 8.614, 10.41], [8.124, 2.047, 11.052], [8.885, 5.994, 12.513], [0.056, 8.493, 7.279], [9.87, 8.713, 5.826], [1.681, 0.192, 14.03], [1.929, 9.202, 14.659], [0.451, 9.425, 11.222], [2.89, 2.752, 11.723], [6.977, 4.952, 11.085], [7.123, 4.189, 13.46], [9.252, 5.818, 6.275], [8.962, 2.128, 6.761], [5.071, 6.795, 11.273], [8.106, 4.604, 12.197], [9.746, 4.379, 5.632], [3.961, 7.389, 8.989], [6.796, 8.162, 7.536], [7.65, 5.815, 6.681], [4.055, 0.388, 8.116], [0.745, 3.134, 7.538], [2.376, 9.688, 9.566], [5.589, 6.511, 22.032], [9.021, 4.085, 19.628], [5.651, 0.205, 18.132], [9.027, 5.588, 18.166], [5.588, 2.627, 23.505], [7.367, 8.194, 19.521], [3.838, 3.923, 23.135], [2.124, 0.21, 18.281], [2.089, 2.628, 23.508], [7.34, 9.174, 23.133], [0.339, 0.144, 21.747], [7.338, 2.673, 21.551], [7.473, 9.491, 17.92], [5.591, 7.879, 23.503], [5.588, 10.319, 23.557], [8.598, 6.199, 16.128], [3.837, 2.672, 21.55], [5.546, 5.531, 18.161], [3.839, 9.173, 23.133], [9.17, 9.313, 19.736], [7.336, 3.923, 23.135], [0.339, 3.038, 19.44], [5.62, 9.293, 19.616], [2.114, 4.015, 19.433], [3.839, 0.145, 21.744], [0.49, 1.634, 17.967], [9.087, 6.509, 22.033], [0.342, 7.924, 21.547], [2.075, 9.332, 19.712], [9.165, 1.567, 19.887], [0.339, 9.171, 23.134], [3.766, 1.618, 17.653], [3.84, 5.396, 21.746], [10.567, 6.899, 17.875], [9.11, 3.561, 15.066], [2.088, 6.509, 22.031], [3.828, 9.612, 17.899], [10.612, 4.257, 17.673], [7.329, 1.505, 18.097], [9.089, 7.878, 23.504], [9.088, 10.32, 23.562], [7.313, 2.934, 19.447], [2.069, 7.484, 16.431], [5.579, 4.058, 19.591], [0.34, 2.671, 21.553], [9.131, 0.299, 18.289], [0.372, 8.171, 19.452], [3.833, 2.91, 19.338], [0.375, 9.577, 17.777], [5.59, 1.26, 22.033], [3.84, 7.922, 21.548], [2.088, 5.069, 23.558], [5.588, 5.069, 23.56], [7.529, 4.509, 15.59], [2.089, 1.259, 22.035], [9.09, 2.628, 23.508], [7.341, 4.257, 17.652], [5.466, 1.513, 19.814], [9.085, 5.069, 23.561], [7.337, 5.395, 21.746], [2.06, 6.822, 19.79], [7.342, 7.924, 21.548], [2.088, 7.878, 23.502], [7.341, 0.147, 21.745], [2.09, 10.319, 23.561], [3.85, 8.142, 19.428], [0.338, 3.923, 23.137], [2.021, 4.363, 15.404], [5.579, 6.745, 19.937], [9.039, 6.762, 19.883], [9.091, 1.261, 22.036], [0.336, 5.396, 21.747], [5.054, 6.315, 13.788], [7.576, 1.064, 13.916], [10.702, 2.701, 15.966], [6.397, 2.341, 13.554], [6.003, 2.95, 15.248], [2.205, 1.489, 19.867], [4.009, 4.183, 17.534], [3.846, 2.847, 15.704], [2.637, 0.337, 12.743], [9.149, 0.958, 16.291], [5.838, 5.812, 15.809], [6.702, 7.971, 16.0], [6.958, 7.398, 13.6], [4.51, 8.181, 15.09], [4.188, 4.514, 13.07], [7.158, 6.879, 18.005], [0.317, 6.314, 14.548], [10.312, 7.852, 15.874], [6.148, -0.046, 16.064], [2.106, 5.622, 17.778], [7.793, 0.244, 15.432]]}, "run_times": ["melt and quench of 2 cells with the learned potential PET-MAD, 64 runs (165 atoms): 2,286 to 6,324 s each on 4 vCPUs (AMD EPYC, Intel Xeon).", "r²SCAN relaxation, 128 runs (165 atoms): 93 to 1,275 s each on 16 vCPUs (AMD EPYC, Intel Xeon).", "HSE06 single point, 4 runs (165 atoms): 415 to 929 s each on 16 vCPUs (AMD EPYC, Intel Xeon)."]}